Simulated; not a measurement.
{"formula": "RbLiRuCl6", "space_group": "P312", "property": "effective masses", "method": {"name": "r²SCAN+rVV10 without spin–orbit coupling or phonons, as the bare bands' conductivity masses, averaged over each edge's carriers at 300 K", "program": "The DFT code and BoltzTraP2 26.3.1"}, "notes": ["A carrier's mass is the harmonic mean over directions.", "The distance to the next band is the least at one k-point, among the states within 0.1 eV of the edge.", "A density-of-states mass is that of one band with both spins which would hold as many carriers.", "The moments are held in their order, which a real crystal may have lost at 300 K. Another order, even of nearly the same energy, can halve or double a heavy mass.", "Coordinates of k are in the reciprocal axes of the conventional cell.", "The remaining notes are on the crystal's structure and ground state.", "Without a U, the gap in r²SCAN+rVV10 of a compound with moments on an open d shell can be several times too narrow.", "r²SCAN+rVV10 can choose the wrong magnetic order, or give one to a crystal that really has none."], "caution": "Some of these results are doubtful; see the notes after them.", "structure": {"cell": {"a": 6.294, "c": 7.239}, "sites": [["Rb", "1a", 0, 0, 0], ["Li", "1d", "1/3", "2/3", 0.5], ["Ru", "1f", "2/3", "1/3", 0.5], ["Cl", "6l", 0.3763, 0.0202, 0.6871]], "relaxed_in": "r²SCAN+rVV10", "starting_structure": "a calculated one from the Alexandria database"}, "values": {"electron_mass_mₑ": 13, "electron_masses_by_direction_mₑ": {"in the ab plane": 10, "along c": 21}, "electron_density_of_states_mass_mₑ": 11, "effective_density_of_conduction_states_at_300_K_per_cm3": 8.8e+20, "conduction_bottom_at": "M", "distance_to_the_next_conduction_band_of_its_spin_eV": 0.03, "distance_to_the_conduction_bottom_of_the_other_spin_eV": 1.47, "hole_mass_mₑ": 7.0, "hole_masses_by_direction_mₑ": {"in the ab plane": 7.9, "along c": 5.7}, "hole_density_of_states_mass_mₑ": 4.9, "effective_density_of_valence_states_at_300_K_per_cm3": 2.7e+20, "valence_top_at": "near k = (0.33, 0.33, 0.45)", "distance_to_the_next_valence_band_of_its_spin_eV": 1.24, "distance_to_the_valence_top_of_the_other_spin_eV": 0.59}, "ground_state": {"method": "r²SCAN+rVV10", "program": "dft", "energy_above_hull_meV_per_atom": 63, "magnetic_order": "ferromagnetic", "kind_of_order_is_decided_in_this_method": false}, "notes_on_the_results": {"notes": ["The gap of these bands, 0.37 eV, is well under HSE06's, 1.73, so their edges may be other states than the real ones, or have other shapes.", "The remaining notes are on the crystal's structure and ground state.", "The magnetic order is undecided, since the lowest states are too close to rank with confidence.", "The ground state leaves out spin–orbit coupling, which is strong on Ru, and can change or remove the moments, and with them the order and any gap."], "on_the_method": {"known_error": "We have no test on magnets or on bands as narrow as its electrons' and holes', whose masses depend strongly on the functional, and whose real carriers often hop as small polarons."}}, "run_times": {"this_property": ["r²SCAN+rVV10 single point with band energies, 4 runs (9 atoms, 192 k-points, spin-polarised): from 18 s (bands at 133 k-points) to 52 s (bands at 320 k-points) on 16 vCPUs, summing to 2.1 min.", "BoltzTraP2, band interpolation and Boltzmann transport (9 atoms, 3 bands, 141 irreducible k-points): 3 s on 4 vCPUs (AMD EPYC).", "Together these used 34 vCPU-minutes."]}}